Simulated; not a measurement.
{"formula": "Ti5MnSn3", "space_group": "P6_3/mcm", "property": "orbital make-up of the electronic states", "method": {"name": "r²SCAN, with Löwdin's projections of the states", "program": "our DFT code", "known_error": "In our tests on 61 crystals, our DFT code and VASP agreed within 0.05 eV on a centre and 1 point on a share nine times in ten, but another choice of orbitals often changes a share by 10 to 60% of itself, and typically moves a centre by 0.1 eV, or by 0.3 for an early metal's d and 0.7 for a metal's p."}, "notes": ["Our DFT code projects the states on free atoms' orbitals, made orthogonal by Löwdin's method, and our own script averages over energy, so counts and shares are approximate.", "A shell's centre is the mean energy of the middle 80% of its filled states, over all its element's atoms, and its marks are the means around their 10% and 90% points. Its count includes its share of the bonds, so a formally empty shell has one too.", "Energies are from the Fermi level, and states are counted down to −12 eV, or −17 for Ti 3d, Sn 5s and Sn 5p. A shell may have gaps between its marks, so its centre is a mean and needn't be a level. Weight in a distant band can pull a mark far out, and the centre too.", "Densities of states are of both spins, and are converged to about 5%, except beside narrow peaks and in dips. Those at the Fermi level are averaged over about 0.1 eV, so beside a steep edge they take in its tail.", "The rest of the states lies in shells that aren't named, such as most elements' outer s, or in no orbital, as between the atoms. Most metals' empty p shells aren't projected on, so their neighbours' counts and shares take in part of that weight.", "These states are calculated without spin–orbit coupling, which would split Sn 5p.", "The remaining notes are on the crystal's structure and ground state.", "r²SCAN can give a metal moments that are too large, or that the real one lacks, and can choose the wrong order."], "structure": {"cell": {"a": 8.215, "c": 5.498}, "sites": [["Ti", "4d", "1/3", "2/3", 0], ["Ti", "6g", 0.2528, 0, 0.25], ["Mn", "2b", 0, 0, 0], ["Sn", "6g", 0.609, 0, 0.25]], "relaxed_in": "r²SCAN", "starting_structure": "a calculated one from the Materials Project"}, "values": {"filled_shells": {"Ti 3d": {"electrons_per_atom": 3.0, "centre_eV": -1.43, "lower_mark_eV": -3.9, "upper_mark_eV": -0.2}, "Mn 3d": {"electrons_per_atom": 5.9, "centre_eV": -1.84, "lower_mark_eV": -3.2, "upper_mark_eV": -0.7}, "Sn 5s": {"electrons_per_atom": 1.4, "centre_eV": -7.95, "lower_mark_eV": -9.5, "upper_mark_eV": -4.4}, "Sn 5p": {"electrons_per_atom": 3.2, "centre_eV": -2.96, "lower_mark_eV": -5.5, "upper_mark_eV": -1.1}}, "states_at_the_fermi_level_per_eV_per_atom": 0.82, "mean_states_per_eV_per_atom_in_ranges_from_the_fermi_level": {"−1.5 to 0 eV": 0.96, "−0.3 to 0 eV": 0.89, "0 to 0.3 eV": 0.67, "0 to 1.5 eV": 0.8}, "shares_at_the_fermi_level_percent": {"Ti 3d": 77, "Mn 3d": 9, "Sn 5p": 7, "the rest": 6}, "states_at_the_fermi_level_per_eV_per_atom_of_its_element": {"Ti 3d": 1.14, "Mn 3d": 0.68, "Sn 5s": 0.009, "Sn 5p": 0.16}}, "ground_state": {"method": "r²SCAN", "program": "our DFT code", "energy_above_hull_meV_per_atom": 16, "magnetic_order": "antiferromagnetic"}, "notes_on_the_results": {"notes": ["Within 1.5 eV of the Fermi level the density of states, per eV and atom and averaged over about 0.1 eV, is highest (1.33) at the upper end of that range. Within 1.5 eV of the Fermi level it is lowest (0.58) at +0.25 eV."]}, "run_times": {"this_property": ["Our DFT code, r²SCAN single point with density of states (36 atoms, 105 k-points, 480-point k-mesh for the density of states, spin-polarised): 3.9 min on 16 vCPUs (AMD EPYC)."]}}